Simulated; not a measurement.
{"formula": "VOF3", "space_group": "P2_1/c", "property": "point defect", "of": {"defect": "interstitial H"}, "method": {"name": "HSE06 supercell at one k-point, with the atoms held where r²SCAN+rVV10 left them after a search in PBEsol, and corrected for its size", "program": "VASP 6.6.1, with our DFT code for the band gap and the permittivities, and pydefect 0.10.1 for the correction", "known_error": "This sort of defect wasn't checked systematically, but donors' levels deeper than 0.1 eV were 0.3 eV from measured ones on average, and anion vacancies' 0.5 eV."}, "notes": ["Charges from +1 to −1 were calculated, in a supercell of 80 atoms whose images lie 10.7 Å apart. There, at one mean-value k-point, away from Γ, VASP relaxed twelve defect structures with PBEsol, and then, with r²SCAN+rVV10, the best at each charge that the defect held. A relaxation stops, often at its first step in the second functional, once it is predicted to gain under 4 meV more in the first or 8 meV in the second, and that gain is counted. One that runs out of steps may have up to 50 meV left. The size correction (after Kumagai and Oba) uses a static permittivity of 3.7 to 6.4 by axis.", "Only its likeliest places were calculated, so a lower one may have been missed. Only the nearest neighbours are listed, so longer bonds may be left out.", "In such a compound of V, HSE06's gap may be too wide as well as too narrow, and the levels' depths err with it.", "The remaining notes are on the crystal's structure and ground state.", "In our tests on thirteen oxides of pentavalent V, the gap in r²SCAN was from 13% narrower than the measured one to 30% wider, and more often wider."], "caution": "Some of these results are doubtful; see the notes after them.", "values": {"host_band_gap_eV": 5.4, "stable_charges": [1, 0], "transition_levels": [{"charges": "+1/0", "above_valence_band_eV": 3.39, "below_conduction_band_eV": 2.0}]}, "structure": {"cell": {"a": 5.483, "b": 4.991, "c": 9.255, "beta": 91.19}, "sites": [["V", "4e", 0.1746, 0.0836, 0.3758], ["O", "4e", 0.3029, 0.1664, 0.9406], ["F", "4e", 0.0478, 0.2066, 0.2102], ["F", "4e", 0.1537, 0.6365, 0.0458], ["F", "4e", 0.4105, 0.6105, 0.8146]], "relaxed_in": "r²SCAN+rVV10", "starting_structure": "a measured one from the Crystallography Open Database"}, "ground_state": {"method": "r²SCAN+rVV10", "program": "our DFT code", "energy_above_hull_meV_per_atom": 0, "magnetic_order": "none"}, "notes_on_the_results": {"notes": ["VASP then ran HSE06 on two of the defect's structures and on the perfect cell, with the atoms held. Those are the states that were stable in r²SCAN or might become so, and the hybrid hasn't tested any other charge. The valence-band top is the perfect cell's highest level, moved by r²SCAN's step from its k-point to the true top, and the gap of 5.4 eV is HSE06's by our DFT code.", "As the Fermi level rises through the gap, the defect's charge goes from +1 to 0. (+1/0) lies 3.39 eV above the valence-band top and 2.00 eV below the conduction-band bottom. No negative state was found to be stable in the gap.", "Counting from the valence-band top, the study from r²SCAN+rVV10's energies, in the same gap, has (+1/0) at 3.61 eV.", "At a charge of +1, it has 2 O at 1.15 to 1.29 Å. At a charge of 0, with one unpaired electron and 84% of the atoms' spin on one V, it has 2 O at 1.12 to 1.31 Å.", "At a charge of 0, HSE06 leaves a force of 3.2 eV/Å, net of any in the perfect cell, on an atom, so that state might gain up to some tenths of an eV by relaxing."]}, "run_times": {"this_property": ["Our DFT code, r²SCAN single point (20 atoms, 36 k-points): 10 s on 4 vCPUs (AMD EPYC).", "Our DFT code, r²SCAN single point (20 atoms, 150 k-points): 8 s on 16 vCPUs (AMD EPYC).", "Our DFT code, r²SCAN single point with band energies, 2 runs (20 atoms, 36 k-points): 7 s (bands at 46 k-points) and 9 s (bands at 93 k-points) on 16 vCPUs (AMD EPYC).", "Our DFT code, r²SCAN single point with band energies (20 atoms, 72 k-points, bands at 4 k-points): 16 s on 4 vCPUs (AMD EPYC).", "Our DFT code, HSE06 single point with band energies (20 atoms, 24 k-points, bands at 5 k-points): 71 s on 16 vCPUs (AMD EPYC).", "Our DFT code, r²SCAN DFPT Γ-point phonons, permittivity and Born charges with their ground state (20 atoms, 36 k-points, further k-points of its own for the field's response): 46 s on 16 vCPUs (AMD EPYC).", "pydefect, finite-size charge corrections, 13 runs: 2 to 4 s each on 4 vCPUs (AMD EPYC), summing to 34 s.", "Its runs, timed or not, include those on the perfect crystal, and the semilocal search for the defect's structures."]}}